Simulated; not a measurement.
{"formula": "TmCoGe2", "space_group": "Cmcm", "property": "plasma frequency and Fermi velocity", "method": {"name": "r²SCAN", "program": "Our DFT code and BoltzTraP2 26.3.1", "known_error": "In our tests on 28 metals, its plasma frequencies missed the measured ones by 13% in the median and were mostly too high, most of all in the magnets Fe and FeSn, at 1.7 and 2.6 times the measured."}, "notes": ["BoltzTraP2 interpolated the bands from 292 irreducible k-points. The sums over the Fermi surface are at 300 K, without spin–orbit coupling. The plasma frequency is Drude's, unscreened. All electrons are taken to have one mean free path λ, which isn't calculated. Correlations that make electrons heavier are left out.", "The remaining notes are on the crystal's structure and ground state.", "A real form can lie above another if it is made at high pressure or temperature. DFT can also misrank two forms, as r²SCAN puts rutile above anatase, and hcp Co above bcc.", "Tm is calculated as trivalent, with its 4f electrons held in the core, so their moment and levels are left out. Its PAW file is pslibrary's, regenerated with an added f projector that was set by agreement with VASP.", "r²SCAN puts the magnetic metals Cr, Fe and Co too low in energy beside many of their compounds, so one that has been made can seem unstable, most of all where that element is among its competing phases."], "values": {"plasma_frequency_eV": 4.75, "rms_fermi_velocity_1e5_m_per_s": 6.04, "resistivity_times_mean_free_path_1e-16_ohm_m2": 13.5, "lowest_plasma_frequency_eV": 2.65, "highest_plasma_frequency_eV": 5.9, "resistivity_times_mean_free_path_along_best_axis_1e-16_ohm_m2": 9.07, "resistivity_times_mean_free_path_along_worst_axis_1e-16_ohm_m2": 40.1}, "structure": {"cell": {"a": 4.06, "b": 16.468, "c": 4.076}, "sites": [["Tm", "4c", 0, 0.111, 0.25], ["Co", "4c", 0, 0.3206, 0.25], ["Ge", "4c", 0, 0.4557, 0.25], ["Ge", "4c", 0, 0.7493, 0.25]], "relaxed_in": "r²SCAN", "starting_structure": "a calculated one from the Materials Project"}, "ground_state": {"method": "r²SCAN", "program": "our DFT code", "energy_above_hull_meV_per_atom": 34, "magnetic_order_without_4f_moments": "none"}, "notes_on_the_results": {"notes": ["The plasma frequency is 5.90 eV along c, 5.09 along a and 2.65 along b, with a root mean square of 4.75. On their own k-mesh, these sums have 0.40 states per eV and atom at the Fermi level.", "The resistivity times λ is 9.07 × 10⁻¹⁶ Ω m² along c, 11.6 along a and 40.1 along b, with a harmonic mean of 13.5.", "The remaining notes are on the crystal's structure and ground state.", "Another structure of this formula, one from Alexandria in space group Immm, lies 25 meV per atom below the crystal."]}, "run_times": {"this_property": ["Our DFT code, r²SCAN single point with band energies (8 atoms, 320 k-points, bands at 112 k-points): 20 s on 4 vCPUs (AMD EPYC).", "Our DFT code, r²SCAN single point with band energies, 2 runs (8 atoms, 320 k-points): 9 s (bands at 292 k-points) and 12 s (bands at 320 k-points) on 16 vCPUs (AMD EPYC).", "BoltzTraP2, band interpolation and Boltzmann transport, 2 runs (8 atoms, 5 bands): 3 s (112 irreducible k-points) and 3 s (292 irreducible k-points) on 4 vCPUs (AMD EPYC).", "Together these used 7.3 vCPU-minutes."]}}